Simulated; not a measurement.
{"formula": "Y2Pd5Zn2In", "space_group": "P4/mbm", "property": "optical response and colour of a metal", "method": {"name": "r²SCAN", "program": "dft", "known_error": "In our tests on 21 metals, its reflectance near 633 nm missed the measured one by 4 percentage points in the median, but by 19 to 28 in copper, TiN and AuAl₂, and in an earlier test by 38 in VN."}, "notes": ["The spectrum is that of independent particles, without local fields or spin–orbit coupling. The free electrons' damping isn't calculated, but taken as 0.1 eV. The transitions between bands are smeared by 0.1 eV, and their lifetimes, which would smooth peaks and dips, are left out.", "A reflectance is a flat surface's at normal incidence, and the colour is that of its mirror reflection in daylight. They and ε are means over polarisations. The film is free-standing and has that mean ε, and the sunlight is AM1.5G. The sphere is far smaller than the wavelength, and a value for a range is a mean over photon energy.", "The lowest plasmon is taken as the first energy at which ε₁ rises through zero with an ε₂ under 2, or under 5 if that zero is sharp. The strongest peak of energy loss can lie far higher. Over 8 eV ε₁ often grazes zero, so the plasmon can be many eV wide, and another zero could have counted. Its energy hasn't been tested against measurement."], "structure": {"cell": {"a": 9.701, "c": 3.768}, "sites": [["Y", "4g", 0.1765, 0.6765, 0], ["Pd", "2c", 0, 0.5, 0.5], ["Pd", "8j", 0.0674, 0.2089, 0.5], ["Zn", "4g", 0.3798, 0.8798, 0], ["In", "2a", 0, 0, 0]], "relaxed_in": "r²SCAN", "starting_structure": "a calculated one from the Alexandria database"}, "values": {"unscreened_plasma_energy_of_free_electrons_eV": 3.9, "least_unscreened_plasma_energy_over_polarisations_eV": 3.09, "polarisation_of_plasmon_and_onset": "along c", "lowest_plasmon_eV": 10.79, "interband_onset_eV": null, "reflectance_percent": {"450 nm": 47, "550 nm": 60, "633 nm": 63, "650 nm": 64}, "permittivity_at_633_nm": {"ε1": -7.8, "ε2": 16}, "interband_ε2": {"0.5 eV": 73, "0.75 eV": 40, "1 eV": 34, "1.25 eV": 32, "1.5 eV": 25, "2 eV": 15, "3 eV": 9.7, "5 eV": 7.7}, "plasmonic_quality_−ε1/ε2_at_633_nm": 0.49, "colour_CIELAB": {"L*": 82, "a*": -1, "b*": 11, "C*": 11}, "sunlight_absorbed_by_an_opaque_piece_percent": 39, "daylight_through_a_10_nm_film_percent": 33, "width_of_hyperbolic_range_eV": 0.0, "absorption_of_a_small_sphere_in_water_um2_per_um3": {"400 to 700 nm": 22, "700 to 1350 nm": 4.7}, "mean_interband_ε2_from_800_to_2500_nm": 37}, "ground_state": {"method": "r²SCAN", "program": "dft", "energy_above_hull_meV_per_atom": 49, "magnetic_order": "none"}, "notes_on_the_results": {"notes": ["The free electrons' plasma energy is 3.90 eV (3.1 across c and 5.1 along c). The plasmon is given for light polarised along c, where the crystal conducts best. That polarisation's ε₁ first rises through zero at 3.51 eV, but with an ε₂ of 5.4 that is too damped to count as a plasmon. The lowest zero that is sharp, or has little loss, is the plasmon at 10.79 eV.", "For light polarised along c, the ε₂ of the transitions between bands is already over 1 at 0.3 eV, the lowest energy that is looked at, so no onset is given. A clear window, in which it stays under 1 just above the plasmon, is looked for only where the plasmon lies under 5 eV.", "At 633 nm, by axis, ε is −2.2 + 18i across c and −19 + 11i along c. Depending on the polarisation, it reflects 55% across c and 80% along c, a contrast of 26 points by the unrounded values.", "The absorption of a small sphere of it in water has no strong, clear peak between 0.5 and 5 eV, but rises to 68 μm² per μm³ by 5 eV. The sphere's plasmon needs ε₁ near −3.5 and a small ε₂.", "From 3.52 eV to 4.65 eV, ε₁ is negative for one polarisation and positive for another, and that is the widest of several such stretches. But to count as hyperbolic it has to be larger in size than ε₂ in both, and no such range is 0.05 eV wide. Within that stretch it comes nearest at 3.96 eV, where ε is −1.3 + 9.6i across c and 0.98 + 6.3i along c."]}, "run_times": {"this_property": ["r²SCAN single point with independent-particle optics (20 atoms, 192 k-points, 96-point k-mesh for the optics, 328 bands, k·p interpolation between the k-points): 8.7 min on 4 vCPUs (Intel Xeon)."]}}